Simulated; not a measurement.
{"formula": "Sc2RhPdAl4", "space_group": "Amm2", "property": "relaxed structure and formation energy", "method": {"name": "r²SCAN", "program": "dft", "known_error": "On alloys and other crystals with few anions or none in our tests, it missed measured formation enthalpies by 0.05 eV per atom and volumes by 1.5% on average. Its competing phases and elements may have used any of our builds. Put on one zero, their energies agreed within 0.13 meV per atom in nine of ten, but about one magnetic run in fifty ended in another state."}, "notes": ["A learned potential took the relaxation's first steps, and DFT finished it. No distortion of lower symmetry was looked for, except any that an order of spins or orbitals brings, so the crystal may be unstable against one.", "The hull is built from a list of measured and predicted phases of these elements, in the same method. Most of those were relaxed by a learned potential and then loosely by DFT, which in a few left the potential's cell as it was.", "In our tests the cohesive energies of 22 transition metals missed by 0.4 eV per atom on average, and a compound carries its elements' errors in proportion.", "The states at the Fermi level are averaged over about 0.1 eV.", "A label such as Sc1 counts that element's sites, in the structure's order.", "Our list of phases has no other structure of this formula, so none was compared."], "structure": {"cell": {"a": 6.844, "b": 4.164, "c": 9.62}, "sites": [["Sc", "2a", 0, 0, 0], ["Sc", "2b", 0.5, 0, 0.1416], ["Rh", "2a", 0, 0, 0.2773], ["Pd", "2b", 0.5, 0, 0.8602], ["Al", "4c", 0.1962, 0, 0.7118], ["Al", "4c", 0.2993, 0, 0.4273]], "relaxed_in": "r²SCAN", "before_relaxation": {"source": "a calculated one from the Open Quantum Materials Database", "space_group": "Amm2", "cell": {"a": 6.8, "b": 4.198, "c": 9.7}, "sites": [["Sc", "2a", 0, 0, 0], ["Sc", "2b", 0.5, 0, 0.1442], ["Rh", "2a", 0, 0, 0.2767], ["Pd", "2b", 0.5, 0, 0.8631], ["Al", "4c", 0.1974, 0, 0.7105], ["Al", "4c", 0.2985, 0, 0.4302]]}}, "values": {"formation_energy_eV_per_atom": -0.837, "energy_above_hull_meV_per_atom": 36, "cohesive_energy_eV_per_atom": 4.83, "band_gap_eV": 0.0, "states_at_fermi_level_per_eV_per_atom": 0.57, "unenhanced_sommerfeld_coefficient_mJ_per_K2_per_mol_of_atoms": 1.33, "density_g_per_cm3": 4.93, "volume_Å3_per_atom": 17.14, "magnetic_order": "none", "dimensions_of_bonding": 3, "is_polar": true, "nearest_neighbours_Å": {"Rh–Al": 2.51, "Pd–Al": 2.52, "Sc–Rh": 2.67, "Sc–Pd": 2.71}, "neighbours": {"Sc1": "3 Rh (1 at 2.67 and 2 at 2.99 Å), 10 Al (4 at 3.00, 2 at 3.08 and 4 at 3.21 Å), 2 Pd at 3.68 Å and 2 Sc at 3.68 Å", "Sc2": "3 Pd (1 at 2.71 and 2 at 2.96 Å), 10 Al (4 at 3.02, 2 at 3.07 and 4 at 3.24 Å), 2 Rh at 3.66 Å and 2 Sc at 3.68 Å", "Rh": "6 Al (2 at 2.51 and 4 at 2.56 Å) and 3 Sc (1 at 2.67 and 2 at 2.99 Å)", "Pd": "6 Al (2 at 2.52 and 4 at 2.58 Å) and 3 Sc (1 at 2.71 and 2 at 2.96 Å)", "Al1": "1 Pd at 2.52 Å, 2 Rh at 2.56 Å, 4 Al (1 at 2.69, 1 at 2.83 and 2 at 3.02 Å) and 5 Sc (2 at 3.02, 1 at 3.08 and 2 at 3.21 Å)", "Al2": "1 Rh at 2.51 Å, 2 Pd at 2.58 Å, 4 Al (1 at 2.75, 1 at 2.83 and 2 at 3.02 Å) and 5 Sc (2 at 3.00, 1 at 3.07 and 2 at 3.24 Å)"}, "lowest_mixture_of_other_formulas": [{"formula": "Sc6Pd5Al7", "space_group": "P6_3/mcm", "share_of_atoms": 0.45, "formation_energy_eV_per_atom": -0.864, "structure_is_by_analogy": true}, {"formula": "Sc2Rh3Al9", "space_group": "C2/c", "share_of_atoms": 0.438, "formation_energy_eV_per_atom": -0.859, "structure_is_from": "Alexandria"}, {"formula": "Sc6Rh5Al7", "space_group": "P6_3/mcm", "share_of_atoms": 0.113, "formation_energy_eV_per_atom": -0.96, "structure_is_by_analogy": true}], "energy_above_that_mixture_meV_per_atom": 36}, "notes_on_the_results": {"notes": ["The formation energy is relative to hcp Sc (ferromagnetic in r²SCAN, unlike the real metal; the moments lower that metal by about 40 meV per Sc atom), fcc Rh, fcc Pd (ferromagnetic in r²SCAN, unlike the real metal; the moments lower that metal by about 10 meV per Pd atom) and fcc Al.", "No lower state came from starting with parallel or opposed spins."]}, "run_times": {"relaxation_and_ground_state": ["The learned potential PET-MAD, first guess at the structure, which DFT may not use (8 atoms): 14 s on 4 vCPUs (AMD EPYC).", "r²SCAN single point, 8 runs (8 atoms): from 10 s (240 k-points, light settings) to 25 s (750 k-points) on 4 vCPUs (AMD EPYC), summing to 2.2 min.", "r²SCAN single point, 4 runs (16 atoms, spin-polarised, light settings): from 10 s (120 k-points) to 18 s (150 k-points) on 16 vCPUs (AMD EPYC), summing to 51 s.", "r²SCAN relaxation, 2 runs (8 atoms): 12 s (288 k-points, 6 steps) and 18 s (750 k-points, 4 steps) on 16 vCPUs (AMD EPYC).", "r²SCAN single point with band energies (8 atoms, 320 k-points, bands at 286 k-points): 9 s on 16 vCPUs (AMD EPYC).", "Together these used 34 vCPU-minutes."]}}